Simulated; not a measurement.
{"formula": "SrPdSnGe2", "space_group": "I4mm", "property": "electric field gradients and quadrupole couplings", "method": {"name": "r²SCAN", "program": "our DFT code", "known_error": "In our tests on 74 crystals, 83 quadrupole couplings of various elements lay typically 10% from the measured ones, and within 25% four times in five, though small ones can be far off."}, "notes": ["The gradients are for atoms at rest. Vzz is the tensor's principal value of largest size. A coupling is the size of eQVzz/h, for the isotope's tabulated quadrupole moment Q (Stone, IAEA, INDC(NDS)-0833, 2021).", "Spin–orbit coupling is left out, which can move the gradients at and beside Sn. In our tests it moved some heavy elements' by next to nothing, and Bi's in Bi₂Se₃ by over half.", "The gradient at Pd is what is left of large parts that cancel. In our repeats of gradients over 0.3 × 10²¹ V/m² that passed our other checks, our DFT code's and VASP's sizes differed by over a quarter at 3 of 36 sites of Pd and 12 of 55 of Pt."], "caution": "Some of these results are doubtful; see the notes after them.", "values": {"sites": {"Sr": {"Vzz_1e21_V_per_m2": 0.88, "asymmetry": 0.0, "isotope": "87Sr", "quadrupole_coupling_size_MHz": 6.46, "highest_NQR_line_MHz": 1.08}, "Pd": {"Vzz_1e21_V_per_m2": -0.85, "asymmetry": 0.0, "isotope": "105Pd", "quadrupole_coupling_size_MHz": 13.6, "highest_NQR_line_MHz": 4.07}, "Sn": {"Vzz_1e21_V_per_m2": -7.74, "asymmetry": 0.0}, "Ge": {"Vzz_1e21_V_per_m2": 9.24, "asymmetry": 0.2, "Vzz_axis": "at right angles to c", "isotope": "73Ge", "quadrupole_coupling_size_MHz": 43.8, "highest_NQR_line_MHz": 7.27}}}, "structure": {"cell": {"a": 4.649, "c": 10.48}, "sites": [["Sr", "2a", 0, 0, 0], ["Pd", "2a", 0, 0, 0.3496], ["Sn", "2a", 0, 0, 0.6025], ["Ge", "4b", 0, 0.5, 0.2554]], "relaxed_in": "r²SCAN", "starting_structure": "a calculated one from the Open Quantum Materials Database"}, "ground_state": {"method": "r²SCAN", "program": "our DFT code", "energy_above_hull_meV_per_atom": 31, "magnetic_order": "none"}, "notes_on_the_results": {"notes": ["By Löwdin's projections, Ge's p orbital along the axis of Vzz holds 0.76 electrons, and the two across it 0.97 each on average. These counts move charge from anions to cations, so they compare only between sites with like neighbours, and to about 0.03 electron. In our tests such counts followed large changes of a gradient, but not always those of about 10%.", "At Sr, Pd and Sn, a coarser mesh of k-points may change the gradient by up to a quarter, or by 0.04 × 10²¹ V/m² where it is small."]}, "run_times": {"this_property": ["Our DFT code, r²SCAN single point with electric field gradients (5 atoms, 3,888 k-points): 13 s on 16 vCPUs (AMD EPYC).", "Our DFT code, r²SCAN single point with electric field gradients (5 atoms, 1,600 k-points): 25 s on 4 vCPUs (AMD EPYC).", "Our DFT code, r²SCAN single point (5 atoms, 864 k-points): 19 s on 4 vCPUs (AMD EPYC).", "Together these used 6.4 vCPU-minutes."]}}